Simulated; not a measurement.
{"formula": "Pb3Zr2TiO9", "space_group": "Cm", "property": "spin–orbit splittings at the band edges", "method": {"name": "r²SCAN with spin–orbit coupling", "program": "dft", "known_error": "In our tests on 11 semiconductors with no atom heavier than tellurium, r²SCAN's split-off energies were typically 5% under the measured ones (in Carrier and Wei, arXiv:cond-mat/0403409), while its gaps are usually too narrow, and its spin splittings have had only one test against measurement (Sakano et al., arXiv:1205.3005)."}, "notes": ["The bands, and so the gap, were made self-consistent with spin–orbit coupling, with no atom moved.", "Coordinates of k are in the reciprocal axes of the conventional cell.", "The remaining notes are on the crystal's structure and ground state.", "In a wide-gap oxide of Ti, V, Nb, Ta, Mo or W, the gap in r²SCAN is typically 0 to 15% below the measured edge of absorption, by our tests.", "With spin–orbit coupling a gap in r²SCAN is usually too narrow, so it needn't be nearer the real one than the gap without."], "values": {"r²SCAN_gap_without_the_coupling_eV": 3.26, "r²SCAN_gap_with_the_coupling_eV": 3.06, "valence_top_at": "near k = (0.01, 0, 0.47)", "conduction_bottom_at": "near k = (0.01, 0.02, −0.49)", "valence_spin_splitting_meV": 13, "valence_spin_splitting_coefficient_α_eV_Å": 0.39, "conduction_spin_splitting_meV": 10, "conduction_spin_splitting_coefficient_α_eV_Å": 0.22}, "structure": {"cell": {"a": 5.96, "b": 5.84, "c": 12.179, "beta": 90.65}, "sites": [["Pb", "2a", 0, 0, 0], ["Pb", "2a", 0.0036, 0, 0.3425], ["Pb", "2a", 0.0024, 0, 0.6864], ["Zr", "2a", 0.4472, 0, 0.1843], ["Zr", "2a", 0.4486, 0, 0.5276], ["Ti", "2a", 0.4715, 0, 0.8564], ["O", "2a", 0.3997, 0, 0.0159], ["O", "2a", 0.403, 0, 0.7053], ["O", "2a", 0.4046, 0, 0.3602], ["O", "4b", 0.1586, 0.2517, 0.8633], ["O", "4b", 0.1656, 0.2363, 0.1965], ["O", "4b", 0.1679, 0.2369, 0.5393]], "relaxed_in": "r²SCAN", "starting_structure": "a calculated one from the Materials Project"}, "ground_state": {"method": "r²SCAN", "program": "dft", "energy_above_hull_meV_per_atom": 32, "magnetic_order": "none"}, "notes_on_the_results": {"notes": ["Without the coupling, neither edge is a threefold level that lies clear of the other bands, so no split-off energy is given.", "Spins at the valence edge: the band's two branches lie 13 meV apart. The edge lies 0.019 Å⁻¹ from the zone-boundary point k = (0, 0, 0.5), where time reversal makes them meet, and 3.0 meV higher than the band there. Near that point they part by 2αk, with a linear coefficient α of 0.39 eV Å along [1 0 3], 0.13 along [0 1 0], and next to nothing at right angles to both. The spins keep mostly to one axis, along [0 1 0]. Their component along it makes up 91% of their squared length, with each direction of k weighted by its splitting squared. By the same measure, Rashba's pattern makes up 79%.", "Spins at the conduction edge: the band's two branches lie 9.6 meV apart. The edge lies 0.024 Å⁻¹ from the zone-boundary point k = (0, 0, 0.5), where time reversal makes them meet, and 1.9 meV lower than the band there. Near that point they part by 2αk, with a linear coefficient α of 0.22 eV Å roughly across [1 0 0] and next to nothing along it. The spins mix Rashba's pattern with Dresselhaus's. Their component along any one axis makes up at most 52% of their squared length, with each direction of k weighted by its splitting squared. By the same measure, Rashba's pattern makes up 36%."]}, "run_times": {"this_property": ["r²SCAN+SOC single point with band energies (15 atoms, 50 k-points, with a search for the band edges over many further k-points): 54 s on 16 vCPUs (Intel Xeon)."]}}